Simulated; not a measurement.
{"formula": "BiFe(SeO3)3", "space_group": "P2_12_12_1", "property": "electric field gradients and quadrupole couplings", "method": {"name": "r²SCAN+U (U = 2.5 eV on Fe)", "program": "dft", "known_error": "In our tests on 74 crystals, none a known magnet or with a U, 83 quadrupole couplings lay typically 10% from the measured ones, but small ones can be far off, and in four salts with nearly degenerate d orbitals Fe's Mössbauer splittings were mostly 1.6 to 3 times too large."}, "notes": ["The gradients are for atoms at rest. Vzz is the tensor's principal value of largest size. A coupling is the size of eQVzz/h, for the isotope's tabulated quadrupole moment Q (Stone, IAEA, INDC(NDS)-0833, 2021, and for Bi arXiv:2503.19488). A site's number counts its element's sites in the structure's order. The gradients are calculated with harder PAW data than usual, which can change the gradients at elements other than Bi by about a tenth.", "Spin–orbit coupling is left out, which can move the gradients at and beside Bi. In our tests it moved some heavy elements' by next to nothing, and Bi's in Bi₂Se₃ by over half.", "The gradients are those of the magnetic state, whose order, uneven filling of the orbitals or slight distortion can give a site a gradient or an asymmetry that the structure's symmetry forbids. Where it makes a site's atoms differ, the largest is given. An NQR line leaves out the hyperfine field of that order, which would split it.", "The remaining notes are on the crystal's structure and ground state.", "In our tests on oxides, the gap in r²SCAN with a U missed measured ones by 0.5 eV on average, and was about as often too wide as too narrow.", "r²SCAN+U can choose the wrong magnetic order, or give one to a crystal that really has none."], "values": {"sites": {"Bi": {"Vzz_1e21_V_per_m2": -27.7, "asymmetry": 0.41, "Vzz_axis": "at 44° to its shortest bond (to O)", "isotope": "209Bi", "quadrupole_coupling_size_MHz": 282, "highest_NQR_line_MHz": 46.4}, "Fe": {"Vzz_1e21_V_per_m2": -3.26, "asymmetry": 0.06}, "Se1": {"Vzz_1e21_V_per_m2": -34.9, "asymmetry": 0.16}, "Se2": {"Vzz_1e21_V_per_m2": -35.5, "asymmetry": 0.14}, "Se3": {"Vzz_1e21_V_per_m2": -34.6, "asymmetry": 0.18}, "O1": {"Vzz_1e21_V_per_m2": 13.5, "asymmetry": 0.24, "isotope": "17O", "quadrupole_coupling_size_MHz": 8.39, "highest_NQR_line_MHz": 2.49}, "O2": {"Vzz_1e21_V_per_m2": 13.5, "asymmetry": 0.4, "isotope": "17O", "quadrupole_coupling_size_MHz": 8.33, "highest_NQR_line_MHz": 2.43}, "O3": {"Vzz_1e21_V_per_m2": 13.6, "asymmetry": 0.26, "isotope": "17O", "quadrupole_coupling_size_MHz": 8.42, "highest_NQR_line_MHz": 2.49}, "O4": {"Vzz_1e21_V_per_m2": 13.7, "asymmetry": 0.44, "isotope": "17O", "quadrupole_coupling_size_MHz": 8.47, "highest_NQR_line_MHz": 2.45}, "O5": {"Vzz_1e21_V_per_m2": 13.9, "asymmetry": 0.17, "isotope": "17O", "quadrupole_coupling_size_MHz": 8.59, "highest_NQR_line_MHz": 2.56}, "O6": {"Vzz_1e21_V_per_m2": 13.7, "asymmetry": 0.28, "isotope": "17O", "quadrupole_coupling_size_MHz": 8.47, "highest_NQR_line_MHz": 2.5}, "O7": {"Vzz_1e21_V_per_m2": 12.6, "asymmetry": 0.44, "isotope": "17O", "quadrupole_coupling_size_MHz": 7.81, "highest_NQR_line_MHz": 2.26}, "O8": {"Vzz_1e21_V_per_m2": 13.4, "asymmetry": 0.29, "isotope": "17O", "quadrupole_coupling_size_MHz": 8.29, "highest_NQR_line_MHz": 2.45}, "O9": {"Vzz_1e21_V_per_m2": 14.6, "asymmetry": 0.18, "isotope": "17O", "quadrupole_coupling_size_MHz": 9.05, "highest_NQR_line_MHz": 2.7}}}, "structure": {"cell": {"a": 7.634, "b": 8.765, "c": 12.76}, "sites": [["Bi", "4a", 0.2158, 0.2091, 0.4701], ["Fe", "4a", 0.2473, 0.7758, 0.6705], ["Se", "4a", 0.0649, 0.4488, 0.6754], ["Se", "4a", 0.0748, 0.9014, 0.2226], ["Se", "4a", 0.0912, 0.4091, 0.9567], ["O", "4a", 0.0355, 0.6393, 0.6703], ["O", "4a", 0.0462, 0.3974, 0.5445], ["O", "4a", 0.0572, 0.0754, 0.1657], ["O", "4a", 0.0839, 0.6066, 0.9559], ["O", "4a", 0.1228, 0.3787, 0.0859], ["O", "4a", 0.1304, 0.8898, 0.5526], ["O", "4a", 0.1369, 0.338, 0.2973], ["O", "4a", 0.144, 0.8976, 0.7904], ["O", "4a", 0.1786, 0.7918, 0.1314]], "relaxed_in": "r²SCAN+U (U = 2.5 eV on Fe)", "starting_structure": "a calculated one from the Materials Project"}, "ground_state": {"method": "r²SCAN+U", "program": "dft", "energy_above_hull_meV_per_atom": 0, "magnetic_order": "antiferromagnetic"}, "notes_on_the_results": {"notes": ["By Löwdin's projections, Bi's p orbital along the axis of Vzz holds 0.56 electrons, and the two across it 0.49 each on average. These counts move charge from anions to cations, so they compare only between sites with like neighbours, and to about 0.03 electron. In our tests an imbalance of under 0.2 electron followed the gradient poorly."]}, "run_times": {"this_property": ["r²SCAN+U single point with electric field gradients (56 atoms, 48 k-points, spin-polarised, 800 eV cutoff): 25 min on 16 vCPUs (AMD EPYC).", "r²SCAN+U single point (56 atoms, 48 k-points, spin-polarised): 6.6 min on 16 vCPUs (AMD EPYC).", "Together these used 8.4 vCPU-hours."]}}